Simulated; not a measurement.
{"fragment": "Ti(N(CH3)2)2N", "formula": "TiC4H12N3", "face": "TiN(100)", "about": "Part of a network of reactions for the thermal atomic layer deposition of TiN on itself. The slab was cut from the crystal at rev-vdW-DF2's lattice (a = 4.230 Å), and is 6.4 Å thick, with its lowest 50% of atoms held and N and Ti outermost. In rev-vdW-DF2 it had the lowest surface energy of 6 endings with the film's own formula, of 6 low-index faces that aren't polar, each in its smallest cell. In rev-vdW-DF2's tests of this slab with Cl, CO and an adatom, a finer k-mesh than the energies' moved an energy of adsorption by up to 0.03 eV (1.4%), a wider cell (where the site was the same) by 0.010 eV (0.5%), and more held layers by 0.12 eV (6.2%), where the percentages are of those energies' mean size. Its low work function can bring the program's warning of density in the vacuum, but 7.5 Å more vacuum moved the energies of NH₃, NH₂ and Br by under 0.001 eV (0.1% of their binding). Vibrations are taken on a rigid slab, so by the reduced mass the stretch of a bond to one of its N, other than H's, can be a quarter or more too low.", "method": "Plane-wave PAW DFT. rev-vdW-DF2 made the structures and vibrations, from starts that learned potentials proposed, and r²SCAN+rVV10, optB88-vdW and RPBE are single points on those structures. optB88-vdW is close kin to rev-vdW-DF2, so their agreement shows little, and RPBE has no dispersion, so it binds large fragments too weakly. A star marks what is adsorbed. Each fragment is alone in its cell on a clean face, where a film that grows is crowded and rough. Energies are electronic, with no zero-point energy unless they say so. The slab is Ti48N48, with its lowest 48 atoms held, in a cell of 1.07 nm² by 25 Å, with a dipole correction. Its k-mesh is 2×2 shifted for structures and 3×3 for energies, which are extrapolated from a Gaussian smearing of 0.2 eV. Each energy had a search for lower electronic states. rev-vdW-DF2's also tested for a magnet, and the other methods have spin only where it found one. Free molecules and solids were relaxed in rev-vdW-DF2 too, in cells and meshes of their own, and each method has one cutoff for them and the slab. Atoms count as bonded within 1.22 times the sum of their covalent radii plus 0.1 Å, and hollows of different stacking aren't told apart. Wavenumbers are with the slab held still, so by the reduced mass the stretch of a bond to one of its atoms is too low, by up to about half where that atom is much the lighter.", "search": "The learned potential PET-MAD relaxed 112 starts, which were made by docking it at random sites. It then tried 96 changes to the lowest. Another learned potential relaxed 144 more starts. DFT relaxed 3 of the proposed structures.", "known_errors": ["Against 9 binding energies of H, O and small molecules on Ru, Rh and Ir, derived from measurements, the mean absolute error was 0.33 eV (29% of the mean size) in rev-vdW-DF2, 0.49 (43%) in r²SCAN+rVV10, 0.33 (29%) in optB88-vdW and 0.29 (25%) in RPBE. In rev-vdW-DF2, all of them were too strong. RPBE's error is mostly that of NH₃ and two alkanes, which it binds too weakly or not at all. In rev-vdW-DF2, 7 differences between them of over 0.2 eV (0.61 on average) were 25% off, and 100% had the right sign. So rev-vdW-DF2 missed our pass mark (0.2 eV and 25%, with differences under 50% off and 85% right in sign). Trends between faces are barely tested. No measured case had a halogen, a precursor or a large ligand, or was on Mo or a compound.", "In all 26 whole reactions that were checked against tabulated enthalpies (of metal halides, carbonyls and RuO₄), all four methods put the way from the gaseous precursor to the film too far uphill, by a mean 1.6 to 1.9 eV a molecule (47% to 57% of the mean size). Their spread doesn't show this error, and how it's shared among the steps is unknown.", "A random 75 early fragments were searched again, about three times as hard and from another seed. In rev-vdW-DF2 that found a state over 0.1 eV lower (3% of a mean formation energy) in 6 of them, by at most 0.8 eV. The larger ones among them had had about 50 to 65 starts on PET-MAD, where later ones have 112."], "formation_energy_eV": {"reaction": "Ti(solid) + 4 CH4(g) + 3 NH3(g) → Ti(N(CH3)2)2N* + 6.5 H2(g)", "rev-vdW-DF2": 0.71, "r²SCAN+rVV10": 0.77, "optB88-vdW": 0.21, "RPBE": 3.53, "range": "3.32 eV, 254% of their mean size (0.56 eV without RPBE)", "signs": "agree"}, "in_rev-vdW-DF2": {"bonded": "Ti to 1 N and 4 Ti; N to 1 Ti (×3)", "bonds_to_the_slab_Å": {"Ti1–N(s)": [1.97], "Ti1–Ti(s)": [2.74, 3.0, 3.0, 3.29], "N6–Ti(s)": [2.33], "N15–Ti(s)": [2.33], "N20–Ti(s)": [1.89]}, "own_bonds_Å": {"Ti1–N6": 2.09, "C2–N6": 1.46, "N6–C7": 1.47, "Ti1–N15": 2.09, "C11–N15": 1.46, "N15–C16": 1.47, "Ti1–N20": 1.73}, "bader_charge_e": -0.67, "bader_charges_e": {"Ti1": 1.74, "C2": 0.32, "N6": -1.17, "C7": 0.31, "C11": 0.32, "N15": -1.17, "C16": 0.31, "N20": -1.17}, "work_function_eV": {"clean": 3.17, "with_it": 3.2}, "d_band_centre_of_the_bonded_atoms_when_clean_eV": 0.79, "largest_move_of_a_slab_atom_Å": 0.3, "wavenumbers_cm-1": "72 80 110 126 144 155 176 202 212 238 239 266 273 275 276 288 329 349 378 390 490 506 575 832 909 917 1024 1024 1065 1065 1106 1107 1112 1114 1201 1202 1374 1375 1399 1399 1404 1406 1432 1433 1436 1436 1449 1451 2794 2795 2838 2842 2878 2880 2889 2891 2969 2970 3019 3022", "poses_and_their_eV_above_it_on_the_structures_mesh": [["Ti to 1 N and 4 Ti; N to 1 Ti (×3)", 0.0], ["Ti to 1 N and 4 Ti; N to 1 Ti (×3)", 0.42]], "structure_Å": "Ti1 0.00 0.00 2.02; C2 2.10 -2.06 2.90; H3 2.58 -3.03 2.64; H4 2.78 -1.27 2.54; H5 2.06 -2.02 4.00; N6 0.77 -1.93 2.31; C7 -0.10 -2.95 2.91; H8 -0.16 -2.83 4.01; H9 0.29 -3.97 2.71; H10 -1.12 -2.86 2.51; C11 1.15 2.70 2.90; H12 1.22 3.79 2.64; H13 1.13 2.65 4.00; H14 2.08 2.23 2.54; N15 -0.03 2.07 2.32; C16 -1.22 2.68 2.92; H17 -2.13 2.21 2.52; H18 -1.23 2.55 4.02; H19 -1.25 3.77 2.72; N20 -1.70 -0.34 2.00; Ti(s) 2.41 0.48 -0.16; Ti(s) -1.94 -0.39 0.13; Ti(s) 0.70 -2.09 -0.01; Ti(s) -0.16 2.20 -0.01; N(s) 0.25 0.05 0.07"}, "run_times": ["a search for a fragment's poses with the learned potential PET-MAD (116 atoms): 1,100 s on 16 vCPUs (AMD EPYC).", "relaxations with a learned potential, and not DFT (116 atoms): 18 s on one shared H100.", "rev-vdW-DF2 relaxation of a slab, 4 runs (96 to 116 atoms): 72 to 364 s each on 16 vCPUs (AMD EPYC, Intel Xeon).", "rev-vdW-DF2 single point on a slab, with a search for lower electronic states, 3 runs (96 to 116 atoms): 53 to 359 s each on 16 vCPUs (AMD EPYC, Intel Xeon).", "r²SCAN+rVV10 single point on a slab, with a search for lower electronic states, 2 runs (96 to 116 atoms): 141 to 168 s each on 16 vCPUs (AMD EPYC).", "optB88-vdW single point on a slab, with a search for lower electronic states, 2 runs (96 to 116 atoms): 53 to 71 s each on 16 vCPUs (AMD EPYC).", "RPBE single point on a slab, with a search for lower electronic states, 2 runs (96 to 116 atoms): 115 to 125 s each on 16 vCPUs (Intel Xeon).", "rev-vdW-DF2 force constants of an adsorbate by finite differences in the DFT code, 4 runs (116 atoms): 524 to 1,131 s each on 16 vCPUs (AMD EPYC, Intel Xeon)."]}